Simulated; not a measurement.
{"formula": "Pt3CuAg2", "space_group": "P-3m1", "property": "plasma frequency and Fermi velocity", "method": {"name": "r²SCAN", "program": "The DFT code and BoltzTraP2 26.3.1", "known_error": "In our tests on 28 metals, its plasma frequencies missed the measured ones by 13% in the median and were mostly too high, most of all in the magnets Fe and FeSn, at 1.7 and 2.6 times the measured."}, "notes": ["BoltzTraP2 interpolated the bands from 231 irreducible k-points. The sums over the Fermi surface are at 300 K, without spin–orbit coupling. The plasma frequency is Drude's, unscreened. All electrons are taken to have one mean free path λ, which isn't calculated. Correlations that make electrons heavier are left out."], "structure": {"cell": {"a": 2.773, "c": 13.713}, "sites": [["Pt", "1a", 0, 0, 0], ["Pt", "2d", "1/3", "2/3", 0.3488], ["Cu", "1b", 0, 0, 0.5], ["Ag", "2d", "1/3", "2/3", 0.8259]], "relaxed_in": "r²SCAN", "starting_structure": "a calculated one from the Open Quantum Materials Database"}, "values": {"plasma_frequency_eV": 6.99, "rms_fermi_velocity_1e5_m_per_s": 8.58, "resistivity_times_mean_free_path_1e-16_ohm_m2": 8.81, "lowest_plasma_frequency_eV": 4.91, "highest_plasma_frequency_eV": 7.82, "resistivity_times_mean_free_path_along_best_axis_1e-16_ohm_m2": 7.05, "resistivity_times_mean_free_path_along_worst_axis_1e-16_ohm_m2": 17.6}, "ground_state": {"method": "r²SCAN", "program": "dft", "energy_above_hull_meV_per_atom": 4, "magnetic_order": "none"}, "notes_on_the_results": {"notes": ["The plasma frequency is 7.82 eV in the ab plane and 4.91 along c, with a root mean square of 6.99. On their own k-mesh, these sums have 0.39 states per eV and atom at the Fermi level.", "The resistivity times λ is 7.05 × 10⁻¹⁶ Ω m² in the ab plane and 17.6 along c, with a harmonic mean of 8.81."]}, "run_times": {"this_property": ["r²SCAN single point with band energies, 3 runs (6 atoms, 576 k-points): from 14 s (bands at 101 k-points) to 28 s (bands at 320 k-points) on 4 vCPUs (AMD EPYC), summing to 60 s.", "BoltzTraP2, band interpolation and Boltzmann transport, 2 runs (6 atoms, 10 bands): 25 s (231 irreducible k-points) and 27 s (101 irreducible k-points) on 4 vCPUs (AMD EPYC).", "Together these used 7.5 vCPU-minutes."]}}